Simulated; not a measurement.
{"formula": "CaCu2Ga5", "space_group": "Immm", "property": "optical response and colour of a metal", "method": {"name": "r²SCAN", "program": "dft", "known_error": "In our tests on 21 metals, its reflectance near 633 nm missed the measured one by 4 percentage points in the median, but by 19 to 28 in copper, TiN and AuAl₂, and in an earlier test by 38 in VN."}, "notes": ["The spectrum is that of independent particles, without local fields or spin–orbit coupling. The free electrons' damping isn't calculated, but taken as 0.1 eV. The transitions between bands are smeared by 0.1 eV, and their lifetimes, which would smooth peaks and dips, are left out.", "A reflectance is a flat surface's at normal incidence, and the colour is that of its mirror reflection in daylight. They and ε are means over polarisations. The film is free-standing and has that mean ε, and the sunlight is AM1.5G. The sphere is far smaller than the wavelength, and a value for a range is a mean over photon energy.", "r²SCAN puts the filled d bands of Cu too high, so any transitions from them begin too low, in a true metal by some tenths of an eV.", "The lowest plasmon is taken as the first energy at which ε₁ rises through zero with an ε₂ under 2, or under 5 if that zero is sharp. The strongest peak of energy loss can lie far higher. Over 8 eV ε₁ often grazes zero, so the plasmon can be many eV wide, and another zero could have counted. Its energy hasn't been tested against measurement."], "structure": {"cell": {"a": 3.96, "b": 7.094, "c": 9.697}, "sites": [["Ca", "2a", 0, 0, 0], ["Cu", "4j", 0.5, 0, 0.2534], ["Ga", "2d", 0.5, 0, 0.5], ["Ga", "8l", 0, 0.1914, 0.3513]], "relaxed_in": "r²SCAN", "starting_structure": "a calculated one from the Open Quantum Materials Database"}, "values": {"unscreened_plasma_energy_of_free_electrons_eV": 5.66, "least_unscreened_plasma_energy_over_polarisations_eV": 4.92, "polarisation_of_plasmon_and_onset": "along a", "lowest_plasmon_eV": 13.81, "interband_onset_eV": null, "reflectance_percent": {"450 nm": 70, "550 nm": 72, "633 nm": 69, "650 nm": 68}, "permittivity_at_633_nm": {"ε1": -11, "ε2": 40}, "interband_ε2": {"0.5 eV": 42, "0.75 eV": 44, "1 eV": 40, "1.25 eV": 37, "1.5 eV": 45, "2 eV": 39, "3 eV": 13, "5 eV": 5.2}, "plasmonic_quality_−ε1/ε2_at_633_nm": 0.26, "colour_CIELAB": {"L*": 88, "a*": -2, "b*": 1, "C*": 2}, "sunlight_absorbed_by_an_opaque_piece_percent": 31, "daylight_through_a_10_nm_film_percent": 12, "width_of_hyperbolic_range_eV": 0.0, "absorption_of_a_small_sphere_in_water_um2_per_um3": {"400 to 700 nm": 9.9, "700 to 1350 nm": 3.3}, "mean_interband_ε2_from_800_to_2500_nm": 41}, "ground_state": {"method": "r²SCAN", "program": "dft", "energy_above_hull_meV_per_atom": 33, "magnetic_order": "none"}, "notes_on_the_results": {"notes": ["The free electrons' plasma energy is 5.66 eV (6.6 along a, 4.9 along b and 5.3 along c). The plasmon is given for light polarised along a, where the crystal conducts best. With the transitions between bands, the lowest plasmon lies at 13.81 eV, where that polarisation's ε₁ rises through zero and ε₂, with the free electrons' part, is 0.30.", "Up to 8 eV, the mean ε₂ of the transitions between bands has a local peak of 46 at 1.5 eV. For light polarised along a, the ε₂ of the transitions between bands is already over 1 at 0.3 eV, the lowest energy that is looked at, so no onset is given. A clear window, in which it stays under 1 just above the plasmon, is looked for only where the plasmon lies under 5 eV.", "At 633 nm, depending on the polarisation, it reflects 71% along a, 65% along b and 71% along c, a contrast of 6 points.", "The absorption of a small sphere of it in water has no strong, clear peak between 0.5 and 5 eV, but rises to 83 μm² per μm³ by 5 eV. The sphere's plasmon needs ε₁ near −3.5 and a small ε₂.", "From 1.00 eV to 1.91 eV, ε₁ is negative for one polarisation and positive for another. But to count as hyperbolic it has to be larger in size than ε₂ in both, and no such range is 0.05 eV wide. Within that stretch it comes nearest at 1.18 eV, where ε is −15 + 30i along a, 13 + 26i along b and 4.7 + 54i along c."]}, "run_times": {"this_property": ["r²SCAN single point with independent-particle optics (8 atoms, 540 k-points, 270-point k-mesh for the optics, 104 bands, k·p interpolation between the k-points): 87 s on 4 vCPUs (AMD EPYC)."]}}